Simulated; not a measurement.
{"formula": "Tl3ZnBr5", "space_group": "I4/mcm", "property": "orbital make-up of the electronic states", "method": {"name": "r²SCAN+rVV10, with Löwdin's projections of the states", "program": "our DFT code", "known_error": "In our tests on 61 crystals, our DFT code and VASP agreed within 0.05 eV on a centre and 1 point on a share nine times in ten, but another choice of orbitals often changes a share by 10 to 60% of itself, and typically moves a centre by 0.1 eV, or by 0.3 for an early metal's d and 0.7 for a metal's p."}, "notes": ["Our DFT code projects the states on free atoms' orbitals, made orthogonal by Löwdin's method, and our own script averages over energy, so counts and shares are approximate.", "A shell's centre is the mean energy of the middle 80% of its filled states, over all its element's atoms, and its marks are the means around their 10% and 90% points. Its count includes its share of the bonds, so a formally empty shell has one too.", "In our tests against measurement (in arXiv:1505.05245 and arXiv:2007.11150), r²SCAN put the d states of Zn and Cd 1.6 to 3.2 eV too high.", "Energies are from the valence-band top, and states are counted down to −17 eV. A shell may have gaps between its marks, so its centre is a mean and needn't be a level. Weight in a distant band can pull a mark far out, and the centre too.", "The shares of the highest filled and the lowest empty state are means over any states that are degenerate with them. Those within 0.3 eV can differ, since a flatter band nearby can outweigh that state.", "The rest of the states lies in shells that aren't named, such as most elements' outer s, or in no orbital, as between the atoms. Most metals' empty p shells aren't projected on, so their neighbours' counts and shares take in part of that weight.", "These states are calculated without spin–orbit coupling, which would split Br 4p and Tl 6p.", "The remaining notes are on the crystal's structure and ground state.", "Without spin–orbit coupling, the gap in r²SCAN+rVV10 of a halide of Tl or Pb is typically about 10% too narrow.", "With spin–orbit coupling a gap in r²SCAN+rVV10 is usually too narrow, so it needn't be nearer the real one than the gap without."], "structure": {"cell": {"a": 8.547, "c": 15.132}, "sites": [["Tl", "4a", 0, 0, 0.25], ["Tl", "8h", 0.151, 0.651, 0], ["Zn", "4b", 0, 0.5, 0.25], ["Br", "4c", 0, 0, 0], ["Br", "16l", 0.1572, 0.6572, 0.3472]], "relaxed_in": "r²SCAN+rVV10", "starting_structure": "a calculated one from the Alexandria database"}, "values": {"filled_shells": {"Tl 6s": {"electrons_per_atom": 1.9, "centre_eV": -3.55, "lower_mark_eV": -5.0, "upper_mark_eV": -0.6}, "Tl 6p": {"electrons_per_atom": 0.8, "centre_eV": null, "lower_mark_eV": null, "upper_mark_eV": -1.0}, "Zn 3d": {"electrons_per_atom": 10.0, "centre_eV": -6.16, "lower_mark_eV": -6.2, "upper_mark_eV": -5.5}, "Br 4p": {"electrons_per_atom": 5.5, "centre_eV": -1.81, "lower_mark_eV": -4.1, "upper_mark_eV": -0.6}}, "shares_within_0.3_eV_of_the_valence_band_top_percent": {"Br 4p": 73, "Tl 6s": 23, "Tl 6p": 3, "the rest": 1}, "shares_within_0.3_eV_of_the_conduction_band_bottom_percent": {"Tl 6p": 63, "Br 4p": 11, "Tl 6s": 2, "the rest": 25}, "shares_of_the_highest_filled_state_percent": {"Br 4p": 71, "Tl 6s": 27, "Tl 6p": 1, "the rest": 1}, "shares_of_the_lowest_empty_state_percent": {"Tl 6p": 60, "Br 4p": 16, "Tl 6s": 1, "the rest": 23}}, "ground_state": {"method": "r²SCAN+rVV10", "program": "our DFT code", "energy_above_hull_meV_per_atom": 0, "magnetic_order": "none"}, "notes_on_the_results": {"notes": ["Part of Tl 6p lies far down, among the s bands, which pull its lower mark down to −14.3 eV, and can pull its centre too, which comes out at −4.37 eV, so neither is given as a value."]}, "run_times": {"this_property": ["Our DFT code, r²SCAN+rVV10 single point with density of states (18 atoms, 4×4×4 k-mesh, 8×8×8 k-mesh for the density of states): 60 s on 16 vCPUs (Intel Xeon)."]}}